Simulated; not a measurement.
{"formula": "NH4Be2(BO3)F2", "space_group": "R3", "property": "electronic permittivity and Born charges", "method": {"name": "HSE06 perturbation theory, with the ions held, on the structure from r²SCAN+rVV10", "program": "dft", "known_error": "In our tests of HSE06 on 19 crystals without moments, the electronic permittivity was typically 2% from the measured one, and at worst 35% too low, but no tested crystal was molecular or hydrogen-bonded."}, "notes": ["The indices and the reflectance, at normal incidence, hold well below the gap and above the vibrations, and the polarisability is by Clausius and Mossotti's relation. A single permittivity is a mean over directions, and the single index and the reflectance follow from the mean electronic permittivity. The principal indices are listed lowest first, and the birefringence is their spread.", "Tensors have x along a and y in the plane of a and b, and a Born tensor is that of the atom at its site's listed position, with a row for each direction of the field. An element's sites are numbered in the structure's order.", "The structure's stability wasn't tested in HSE06.", "The remaining notes are on the crystal's structure and ground state.", "The gap in r²SCAN+rVV10 is typically 20 to 30% too narrow, by our tests."], "values": {"electronic_permittivity": 2.19, "refractive_index": 1.48, "principal_refractive_indices": [1.428, 1.505, 1.505], "birefringence": 0.077, "reflectance_below_the_gap": 0.037, "electronic_polarisability_Å3_per_formula_unit": 7.27, "electronic_permittivity_tensor": [[2.27, 0, 0], [0, 2.27, 0], [0, 0, 2.04]], "born_charges_e": [{"site": "N", "mean": -0.55, "tensor": [[-0.59, 0, 0], [0, -0.59, 0], [0, 0, -0.48]]}, {"site": "H1", "mean": 0.38, "tensor": [[0.34, -0.01, 0], [0.01, 0.34, 0], [0, 0, 0.45]]}, {"site": "H2", "mean": 0.5, "tensor": [[0.66, 0.22, 0.2], [0.22, 0.41, 0.11], [0.21, 0.12, 0.41]]}, {"site": "Be1", "mean": 1.84, "tensor": [[1.91, -0.14, 0], [0.14, 1.91, 0], [0, 0, 1.71]]}, {"site": "Be2", "mean": 1.81, "tensor": [[1.92, 0.13, 0], [-0.13, 1.92, 0], [0, 0, 1.6]]}, {"site": "B", "mean": 2.06, "tensor": [[2.74, 0.02, 0], [-0.02, 2.74, 0], [0, 0, 0.69]]}, {"site": "O", "mean": -1.61, "tensor": [[-2.34, 0.02, -0.02], [0.02, -1.63, -0.19], [-0.01, -0.18, -0.86]]}, {"site": "F1", "mean": -1.18, "tensor": [[-1.09, 0.02, 0], [-0.02, -1.09, 0], [0, 0, -1.38]]}, {"site": "F2", "mean": -1.01, "tensor": [[-0.89, -0.03, 0], [0.03, -0.89, 0], [0, 0, -1.25]]}]}, "structure": {"cell": {"a": 4.439, "c": 18.847}, "sites": [["N", "3a", 0, 0, 0], ["H", "3a", 0, 0, 0.0538], ["H", "9b", 0.08, 0.5424, 0.6493], ["Be", "3a", 0, 0, 0.1939], ["Be", "3a", 0, 0, 0.8011], ["B", "3a", 0, 0, 0.4986], ["O", "9b", 0.025, 0.6679, 0.1653], ["F", "3a", 0, 0, 0.2762], ["F", "3a", 0, 0, 0.7213]], "relaxed_in": "r²SCAN+rVV10", "starting_structure": "a calculated one from the Open Quantum Materials Database"}, "ground_state": {"method": "r²SCAN+rVV10", "program": "dft", "energy_above_hull_meV_per_atom": 0, "magnetic_order": "none"}, "run_times": {"this_property": ["HSE06 single point (13 atoms, 25 k-points): 6 s on 16 vCPUs (AMD EPYC).", "HSE06 DFPT permittivity and Born charges with their ground state (13 atoms, 25 k-points, further k-points of its own for the field's response): 18 s on 16 vCPUs (AMD EPYC).", "Together these used 6.4 vCPU-minutes."]}}